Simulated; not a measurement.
{"formula": "Ca5Sb4", "space_group": "Cmce", "property": "relaxed structure and formation energy", "method": {"name": "r²SCAN+rVV10", "program": "dft", "known_error": "On compounds with a large volume per atom in our tests, it missed measured formation enthalpies by 0.06 eV per atom and volumes by 1.7% on average. Its competing phases and elements may have used one too. Put on one zero, their energies agreed within 0.13 meV per atom in nine of ten, but about one magnetic run in fifty ended in another state."}, "notes": ["A learned potential took the relaxation's first steps, and DFT finished it. No distortion of lower symmetry was looked for, except any that an order of spins or orbitals brings, so the crystal may be unstable against one.", "The values with spin–orbit coupling rest on a further run, with no atom moved. All the others leave it out.", "The hull is built from a list of measured and predicted phases of these elements, in the same method. Most of those were relaxed by a learned potential and then loosely by DFT, which in a few left the potential's cell as it was.", "A label such as Ca1 counts that element's sites, in the structure's order.", "The formation energy is relative to fcc Ca and rhombohedral Sb."], "caution": "Some of these results are doubtful; see the notes after them.", "values": {"formation_energy_eV_per_atom": -1.19, "energy_above_hull_meV_per_atom": 0, "cohesive_energy_eV_per_atom": 3.66, "band_gap_eV": 0.06, "gap_is_direct": false, "least_direct_gap_eV": 0.51, "density_g_per_cm3": 4.19, "volume_Å3_per_atom": 30.25, "magnetic_order": "none", "formation_energy_with_spin_orbit_eV_per_atom": -1.191, "band_gap_with_spin_orbit_eV": 0.0, "dimensions_of_bonding": 3, "is_polar": false, "nearest_neighbours_Å": {"Sb–Sb": 2.86, "Ca–Sb": 3.15}, "neighbours": {"Ca1": "6 Sb (2 at 3.21 and 4 at 3.25 Å) and 8 Ca (4 at 3.85 and 4 at 3.88 Å)", "Ca2": "6 Sb at 3.15 to 3.40 Å and 4 Ca at 3.63 to 3.88 Å", "Sb1": "7 Ca at 3.15 to 3.21 Å", "Sb2": "1 Sb at 2.86 Å and 8 Ca at 3.25 to 3.40 Å"}, "lowest_mixture_of_other_formulas": [{"formula": "Ca4Sb3", "space_group": "Pbam", "share_of_atoms": 0.778, "formation_energy_eV_per_atom": -1.21, "structure_is_by_analogy": true}, {"formula": "CaSb", "space_group": "P-62m", "share_of_atoms": 0.222, "formation_energy_eV_per_atom": -1.09, "structure_is_by_analogy": true}], "energy_above_that_mixture_meV_per_atom": -7}, "structure": {"cell": {"a": 16.181, "b": 8.196, "c": 8.212}, "sites": [["Ca", "4a", 0, 0, 0], ["Ca", "16g", 0.1463, 0.1685, 0.3352], ["Sb", "8d", 0.1986, 0, 0], ["Sb", "8f", 0, 0.1233, 0.6235]], "relaxed_in": "r²SCAN+rVV10", "before_relaxation": {"source": "a guess, made by putting other elements into another crystal's structure, and relaxing or resizing it with learned potentials", "space_group": "Cmce", "cell": {"a": 16.235, "b": 8.232, "c": 8.258}, "sites": [["Ca", "4a", 0, 0, 0], ["Ca", "16g", 0.1449, 0.1699, 0.3337], ["Sb", "8d", 0.2001, 0, 0], ["Sb", "8f", 0, 0.1239, 0.6244]]}}, "notes_on_the_results": {"notes": ["With a gap as narrow as this crystal's, r²SCAN+rVV10 can put the wrong valley lowest, as it does in Ge.", "Another structure of this formula, one built by analogy with a form of Ba₅Sb₄, in space group Pnma, is level with the crystal, and has nearly the same volume.", "The relaxed crystal is itself among the listed phases, one built by analogy with a form of Ba₅Sb₄.", "No moments survive from a start with parallel spins.", "The band gap is indirect, from the zone-boundary point k = (1, 0, 0) to a point near k = (0, 0, 0.47). The least direct gap lies at a point near k = (0, 0.4, 0.07). Here k is in the reciprocal axes of the conventional cell.", "With spin–orbit coupling any gap is at most 0.05 eV.", "In r²SCAN+rVV10, a gap as narrow as this crystal's is often half the real one, or less."]}, "run_times": {"relaxation_and_ground_state": ["The learned potential PET-MAD, first guess at the structure, which DFT may not use (18 atoms): 8 s on 4 vCPUs (Intel Xeon).", "r²SCAN+rVV10 single point, 3 runs (18 atoms): from 9 s (3×3×3 k-mesh, spin-polarised, light settings) to 13 s (90 k-points) on 16 vCPUs (AMD EPYC), summing to 33 s.", "r²SCAN+rVV10 single point, 2 runs (18 atoms, 3×3×3 k-mesh): 12 s and 17 s (light settings) on 4 vCPUs (AMD EPYC).", "r²SCAN+rVV10 relaxation (18 atoms, 36 k-points, 7 steps): 14 s on 16 vCPUs (AMD EPYC).", "r²SCAN+rVV10 single point with band energies, 6 runs (18 atoms, 48 k-points): from 10 s (bands at 7 k-points) to 21 s (bands at 65 k-points) on 16 vCPUs (AMD EPYC), summing to 92 s.", "r²SCAN+rVV10+SOC single point with band energies (18 atoms, 3×3×3 k-mesh, bands at 13 k-points): 29 s on 16 vCPUs (AMD EPYC).", "Together these used 47 vCPU-minutes."]}}